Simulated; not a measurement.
{"formula": "Ta2AlC", "space_group": "P6_3/mmc", "property": "the optical frequencies, with the atoms that move in each", "method": {"name": "lattice dynamics at Γ, starting from the crystal as relaxed in r²SCAN0", "program": "our DFT code", "run_in": "r²SCAN0", "as_run": ["Our DFT code calculated the vibrations at Γ from displacements in r²SCAN0, for the relaxed crystal. No second code here has checked a metal's vibrations in a hybrid."], "in_general": "The harmonic frequencies at the zone centre of the primitive cell are calculated in the ground state's own method and magnetic order, for a metal or an insulator. They leave out the longitudinal shift, anharmonicity and the rest of the zone, so they can't show that a crystal is stable. Against 15 or more crystals' measurements, r²SCAN's and HSE06's highest frequency was typically 2 or 3% off, more if soft. Our DFT code gives the force constants, or VASP the forces on displaced atoms, from which our own scripts take them. The scripts impose the crystal's symmetry and the acoustic sum rule, and find the modes."}, "structure": {"cell": {"a": 3.07, "c": 13.847}, "sites": [["Ta", "4f", "1/3", "2/3", 0.5897], ["Al", "2c", "1/3", "2/3", 0.25], ["C", "2a", 0, 0, 0]], "relaxed_in": "r²SCAN0", "starting_structure": "a calculated one from the Materials Project"}, "values": {"lowest_optical_vibration_at_Γ_in_cm⁻¹": 68, "highest_vibration_at_Γ_without_the_longitudinal_shift_in_cm⁻¹": 695}, "notes_on_the_results": {"notes": ["Our DFT code calculated the vibrations at Γ from displacements in r²SCAN0, for the relaxed crystal. No second code here has checked a metal's vibrations in a hybrid.", "Optical vibrations at Γ in cm⁻¹, each with the element that has the largest share of its kinetic energy: 68 (×2, 97% Ta), 101 (97% Ta), 122 (×2, 86% Ta), 141 (×2, 100% Ta), 189 (93% Ta), 197 (×2, 93% Al), 201 (×2, 86% Al), 218 (100% Ta), 354 (93% Al), 362 (93% Al), 664 (97% C), 666 (97% C), 692 (×2, 97% C), 695 (×2, 97% C).", "Each element's frequency in cm⁻¹, if one of its atoms moved in every primitive cell, all in step, with the other atoms held, as a root mean square over sites and directions: Ta 153, Al 254 and C 674. That leaves out the forces between an atom and its own copies, the nearest 3.1 Å away, so an atom that moved alone could be far faster. The root mean square of all the frequencies at Γ, with the three acoustic ones as zero, is 376 cm⁻¹."]}, "run_times": {"this_calculation": ["Our DFT code, r²SCAN0 finite-difference Γ-point phonons with their ground state (8 atoms, 1,024 k-points): 17 min on 32 vCPUs (AMD EPYC).", "Our DFT code, r²SCAN single point with band energies (8 atoms, 507 k-points, bands at 164 k-points): 8 s on 4 vCPUs (AMD EPYC).", "Together these used 8.8 vCPU-hours."]}}